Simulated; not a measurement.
{"material": "amorphous Si₄₆B₃₇Ca₁₇ oxide", "family": "silicate glasses and oxynitrides", "design": {"base": "Si", "second": "Ca", "second_percent": 17, "third": "B", "third_percent": 37, "fourth": null, "fourth_percent": 0, "nitrogen": 0}, "nominal_atomic_percent": {"B": 13.99, "Ca": 6.43, "O": 62.19, "Si": 17.39}, "method": "One cell of this glass, which learned potentials quenched from the melt and DFT then relaxed. One cell's values scatter about the glass's. Springs kept the hot anions from pairing. So fast a quench leaves more disorder than a real glass has, and the composition may really crystallise or unmix. VASP then calculated the cells in r²SCAN+rVV10 at one k-point, without spin. A cell counts as relaxed if no force is over 0.15 eV/Å. A learned potential proposes how the ions follow a strain or a field, and directions in which it slides are pinned. That can leave one cell's modulus a fifth too high. The moduli are Voigt's averages, an upper bound. Neighbours are counted within 1.32 times the cation's usual distance to its three nearest anions, and their means are over the cations. The mean bond length averages each kind of bond's median. The formation energy is from the elements' crystals and molecules, whose runs had their own cutoff and k-meshes, with no correction. The electrons' responses are plain r²SCAN's. The spectrum is of independent electrons on a finer mesh, with the empty bands raised by HSE06's shift. Tauc's line is fitted where α is 30,000 to 200,000 per cm, and no gap is given where it ends well below the cells' lowest transitions. The index is at 633 nm, from ε∞ in a finite field, with that spectrum's dispersion.", "check_against_measurements": {"summary": "Against measurements on dense films and bulk glasses of oxides and oxynitrides, this method's mean error, and its root-mean-square error in a change, were: density 1% low and 5% (45 cases); Young's modulus 18% low and 21% (29 cases); index 1% high and 3% (34 cases); dielectric constant κ 3% low and 37% (76 cases); Tauc gap 13% low and 23% (31 cases, and 1 with no value). Over amorphous materials of all sorts, they were 1% high and 2% for 50 bond lengths, and 1% high and 13% for 53 coordination numbers. No formation energy or thermal conductivity was compared.", "properties": {"density": {"bar": "met", "least_change_taken_as_resolved": "12%"}, "Young's modulus": {"bar": "missed, with an error in a change of 21% (23% among films), against a bar of 11% and 64% for predicting no change", "least_change_taken_as_resolved": "26%"}, "refractive index": {"bar": "missed, with an error in a change of 4.1% among films, against a bar of 3.5% and 19% for predicting no change", "least_change_taken_as_resolved": "7%"}, "dielectric constant κ": {"bar": "missed, with an error in a change of 37% (45% among films), against a bar of 15% and 90% for predicting no change", "least_change_taken_as_resolved": "57%"}, "Tauc gap": {"bar": "missed, with an error in a change of 23%, against a bar of 9% and 39% for predicting no change", "least_change_taken_as_resolved": "26%"}, "mean bond length": {"bar": "missed, with an error in a change of 2.7% among films, against a bar of 2% and 22% for predicting no change", "least_change_taken_as_resolved": "4%"}, "mean coordination number": {"bar": "missed, with an error in a change of 13% (15% among films), against a bar of 10% and 69% for predicting no change", "least_change_taken_as_resolved": "17%"}}}, "atoms_in_the_cell": {"B": 14, "Ca": 6, "O": 61, "Si": 17}, "density_g_per_cm3": 2.366, "youngs_modulus_gpa": 55.896, "mean_coordination": 4.081, "mean_bond_length_angstrom": 1.742, "formation_energy_ev_per_atom": -2.866, "static_dielectric_constant": 5.756, "refractive_index": 1.53, "tauc_gap_ev": 7.06, "bulk_modulus_gpa": 38.419, "shear_modulus_gpa": 22.225, "electronic_dielectric_constant": 2.314, "hse06_gap_between_levels_at_gamma_ev": 6.143, "failures": [], "structure_from_the_learned_potential": {"cubic_cell_side_angstrom": 10.952, "positions_angstrom": {"B": [[1.884, 9.913, 8.3], [2.952, 6.874, 0.872], [7.24, 8.496, 4.93], [5.258, 1.548, 7.003], [2.355, 4.529, 8.256], [0.774, 7.533, 3.983], [2.924, 0.439, 6.697], [5.535, 6.803, 4.576], [0.345, 2.805, 0.186], [7.576, 4.691, 0.876], [2.728, 2.638, 6.734], [0.02, 5.581, 8.29], [0.917, 7.194, 10.584], [4.606, 5.626, 8.383]], "Ca": [[5.351, 8.858, 7.398], [8.702, 1.854, 9.706], [7.61, 1.802, 2.649], [3.284, 1.508, 9.738], [8.326, 3.231, 6.33], [7.56, 5.99, 8.572]], "O": [[7.94, 3.619, 1.549], [8.176, 10.861, 7.139], [3.921, 0.973, 3.528], [6.419, 5.809, 4.382], [10.664, 10.039, 0.632], [5.943, 8.007, 5.206], [9.951, 8.884, 7.032], [3.878, 7.566, 1.602], [2.388, 3.469, 5.645], [6.194, 4.928, 0.719], [10.775, 3.011, 5.893], [10.225, 3.463, 10.608], [10.629, 7.0, 3.38], [5.224, 6.79, 8.154], [5.458, 2.415, 1.856], [0.194, 6.54, 7.318], [3.504, 0.899, 0.853], [5.998, 2.746, 6.778], [5.76, 0.296, 6.399], [5.245, 1.546, 8.474], [10.117, 1.577, 7.94], [9.391, 10.029, 9.291], [2.985, 10.506, 5.64], [8.604, 0.829, 0.821], [2.769, 5.553, 1.147], [7.396, 9.828, 4.87], [0.071, 8.055, 9.929], [10.75, 0.413, 5.454], [3.014, 3.151, 2.296], [0.971, 2.106, 3.799], [3.021, 10.675, 7.989], [10.099, 0.43, 2.881], [1.689, 1.409, 6.838], [5.382, 4.51, 8.65], [6.35, 2.647, 10.261], [8.404, 5.505, 0.08], [9.873, 5.514, 9.091], [3.203, 5.57, 8.427], [4.262, 6.756, 4.126], [0.62, 4.706, 3.995], [3.802, 1.614, 6.542], [0.762, 8.033, 5.248], [0.232, 1.56, 0.698], [2.858, 3.255, 7.998], [8.242, 7.62, 4.71], [1.134, 10.384, 9.345], [1.599, 3.343, 0.045], [8.945, 5.114, 3.971], [4.074, 3.605, 10.932], [8.094, 5.498, 6.416], [1.582, 8.818, 7.565], [3.909, 9.315, 3.537], [1.918, 7.563, 3.252], [2.187, 7.583, 10.93], [1.007, 4.626, 8.38], [0.488, 5.974, 10.878], [7.778, 1.467, 4.933], [7.739, 3.412, 8.437], [10.286, 4.92, 1.665], [1.564, 10.573, 3.507], [7.504, 8.478, 8.056]], "Si": [[0.361, 0.613, 3.936], [6.14, 3.037, 8.524], [3.5, 7.81, 3.155], [7.975, 6.007, 4.927], [1.011, 3.383, 4.794], [0.344, 8.048, 6.801], [10.78, 9.636, 10.036], [8.711, 9.506, 7.874], [10.08, 0.47, 1.248], [0.021, 1.534, 6.649], [10.345, 5.414, 3.16], [3.11, 10.618, 4.032], [5.63, 3.41, 0.517], [10.027, 5.111, 10.888], [3.912, 1.764, 2.1], [7.29, 0.223, 5.792], [2.799, 3.98, 0.929]]}}, "structure_relaxed_by_dft": {"cubic_cell_side_angstrom": 10.9, "positions_angstrom": {"B": [[1.883, 9.832, 8.256], [2.965, 6.852, 0.809], [7.227, 8.444, 4.892], [5.271, 1.533, 6.939], [2.34, 4.48, 8.263], [0.753, 7.482, 3.902], [2.941, 0.405, 6.689], [5.503, 6.761, 4.538], [0.362, 2.802, 0.185], [7.401, 4.872, 0.723], [2.739, 2.61, 6.731], [0.012, 5.542, 8.249], [0.888, 7.162, 10.544], [4.571, 5.603, 8.349]], "Ca": [[5.268, 8.841, 7.348], [8.629, 1.818, 9.662], [7.602, 1.855, 2.655], [3.393, 1.494, 9.766], [8.322, 3.214, 6.336], [7.47, 6.002, 8.526]], "O": [[7.526, 3.648, 1.314], [8.161, 10.839, 7.08], [3.89, 1.003, 3.589], [6.387, 5.755, 4.36], [10.596, 9.989, 0.632], [5.924, 7.964, 5.17], [9.907, 8.84, 7.004], [3.879, 7.574, 1.534], [2.395, 3.458, 5.651], [6.054, 5.111, 0.502], [10.741, 2.984, 5.901], [10.176, 3.439, 10.529], [10.575, 6.925, 3.262], [5.171, 6.773, 8.087], [5.441, 2.418, 1.931], [0.182, 6.472, 7.25], [3.473, 0.881, 0.934], [6.004, 2.74, 6.728], [5.755, 0.287, 6.307], [5.282, 1.498, 8.41], [10.095, 1.546, 7.958], [9.302, 9.985, 9.258], [3.014, 10.403, 5.643], [8.569, 0.884, 0.857], [2.791, 5.542, 1.115], [7.412, 9.773, 4.81], [0.039, 8.002, 9.868], [10.695, 0.384, 5.466], [2.988, 3.17, 2.335], [0.966, 2.076, 3.808], [3.045, 10.585, 7.985], [10.05, 0.408, 2.894], [1.702, 1.37, 6.824], [5.354, 4.49, 8.581], [6.301, 2.619, 10.207], [8.37, 5.61, 0.091], [9.829, 5.515, 9.076], [3.169, 5.536, 8.442], [4.243, 6.716, 4.056], [0.625, 4.673, 3.978], [3.807, 1.59, 6.519], [0.695, 7.961, 5.174], [0.248, 1.569, 0.733], [2.855, 3.208, 8.008], [8.222, 7.553, 4.673], [1.106, 10.312, 9.278], [1.611, 3.354, 0.053], [8.895, 5.026, 3.978], [4.127, 3.54, 0.05], [8.061, 5.47, 6.416], [1.586, 8.746, 7.5], [3.927, 9.281, 3.491], [1.912, 7.546, 3.196], [2.186, 7.533, 10.798], [0.99, 4.584, 8.371], [0.424, 5.987, 0.07], [7.785, 1.481, 4.88], [7.722, 3.422, 8.425], [10.116, 4.741, 1.679], [1.566, 10.489, 3.523], [7.435, 8.454, 7.965]], "Si": [[0.362, 0.579, 3.951], [6.121, 3.022, 8.496], [3.493, 7.787, 3.091], [7.936, 5.951, 4.92], [1.024, 3.36, 4.794], [0.336, 7.985, 6.74], [10.701, 9.584, 9.981], [8.656, 9.472, 7.819], [10.044, 0.477, 1.264], [0.037, 1.502, 6.658], [10.281, 5.336, 3.137], [3.116, 10.557, 4.034], [5.754, 3.432, 0.599], [9.96, 5.081, 10.841], [3.896, 1.784, 2.154], [7.289, 0.224, 5.722], [2.838, 3.964, 0.933]]}}, "run_times": ["melt and quench on the learned potential PET-MAD-S 1.6 (with VASP's single points, to correct its pressure), 6 runs (98 to 103 atoms): 6,354 to 7,824 s each on 4 vCPUs (AMD EPYC).", "r²SCAN+rVV10 relaxation in VASP, 6 runs (98 to 103 atoms): 455 to 2,416 s each on 16 vCPUs (AMD EPYC, Intel Xeon).", "r²SCAN response to a field in VASP, 4 runs (98 to 103 atoms): 869 to 2,074 s each on 16 vCPUs (AMD EPYC, Intel Xeon).", "r²SCAN response to a field in VASP (again, by damped steps, as the Born charges had missed their sum rule), 3 runs (98 to 103 atoms): 1,035 to 2,236 s each on 16 vCPUs (AMD EPYC, Intel Xeon).", "r²SCAN+rVV10 force constants in VASP, 4 runs (98 to 103 atoms): 527 to 824 s each on 16 vCPUs (AMD EPYC, Intel Xeon).", "r²SCAN+rVV10 elastic constants in VASP, 4 runs (98 to 101 atoms): 921 to 1,327 s each on 16 vCPUs (AMD EPYC).", "HSE06 levels in VASP, 4 runs (98 to 103 atoms): 157 to 191 s each on 16 vCPUs (AMD EPYC, Intel Xeon).", "r²SCAN optical spectrum in VASP, 4 runs (98 to 103 atoms): 453 to 786 s each on 16 vCPUs (AMD EPYC, Intel Xeon).", "r²SCAN+rVV10 elastic constants in VASP, with no result, 2 runs: 1,117 to 1,319 s each on 16 vCPUs (AMD EPYC, Intel Xeon)."]}